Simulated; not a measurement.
{"formula": "C14H18I2N2", "space_group": "P2_1/c", "property": "electric field gradients and quadrupole couplings", "method": {"name": "r²SCAN+rVV10", "program": "dft", "known_error": "In our tests on 74 crystals, 83 quadrupole couplings of various elements lay typically 10% from the measured ones, and within 25% four times in five, though small ones can be far off."}, "notes": ["The gradients are for atoms at rest. Vzz is the tensor's principal value of largest size. A coupling is the size of eQVzz/h, for the isotope's tabulated quadrupole moment Q (Stone, IAEA, INDC(NDS)-0833, 2021). A site's number counts its element's sites in the structure's order.", "Spin–orbit coupling is left out, which can move the gradients at and beside I. In our tests it moved some heavy elements' by next to nothing, and Bi's in Bi₂Se₃ by over half.", "Our tests had no ²H, and no ¹⁴N in a molecule. Where water or a CH₃, NH₃ or NH₄ group turns, a measured coupling is an average, and can be far smaller.", "The remaining notes are on the crystal's structure and ground state.", "With spin–orbit coupling a gap in r²SCAN+rVV10 is usually too narrow, so it needn't be nearer the real one than the gap without."], "caution": "The crystal's structure or ground state is in some doubt; see the notes after the results.", "structure": {"cell": {"a": 6.256, "b": 12.845, "c": 10.126, "beta": 104.86}, "sites": [["C", "4e", 0.0208, 0.0294, 0.4422], ["C", "4e", 0.0958, 0.5947, 0.2876], ["C", "4e", 0.1483, 0.1974, 0.1102], ["C", "4e", 0.1397, 0.538, 0.182], ["C", "4e", 0.2246, 0.0783, 0.4525], ["C", "4e", 0.2609, 0.1325, 0.3435], ["C", "4e", 0.2619, 0.1256, 0.0308], ["H", "4e", 0.0095, 0.7255, 0.4528], ["H", "4e", 0.1514, 0.0624, -0.0151], ["H", "4e", 0.2136, 0.6051, 0.3858], ["H", "4e", 0.2544, 0.2372, 0.6537], ["H", "4e", 0.3001, -0.0006, 0.7003], ["H", "4e", 0.3079, 0.1684, 0.9492], ["H", "4e", 0.3587, 0.0766, 0.545], ["H", "4e", 0.415, 0.1725, 0.346], ["H", "4e", 0.4113, 0.0922, 0.0974], ["N", "4e", 0.1013, 0.1406, 0.2263], ["I", "4e", 0.3119, 0.654, 0.7236]], "relaxed_in": "r²SCAN+rVV10", "starting_structure": "a measured one from the Crystallography Open Database"}, "values": {"sites": {"C1": {"Vzz_1e21_V_per_m2": 3.38, "asymmetry": 0.31}, "C2": {"Vzz_1e21_V_per_m2": -3.36, "asymmetry": 0.72}, "C3": {"Vzz_1e21_V_per_m2": 4.36, "asymmetry": 0.27}, "C4": {"Vzz_1e21_V_per_m2": 3.07, "asymmetry": 0.2}, "C5": {"Vzz_1e21_V_per_m2": 3.2, "asymmetry": 0.25}, "C6": {"Vzz_1e21_V_per_m2": -3.4, "asymmetry": 0.65}, "C7": {"Vzz_1e21_V_per_m2": 1.06, "asymmetry": 0.25}, "H1": {"Vzz_1e21_V_per_m2": 2.62, "asymmetry": 0.1, "isotope": "2H", "quadrupole_coupling_size_MHz": 0.181, "highest_NQR_line_MHz": 0.14}, "H2": {"Vzz_1e21_V_per_m2": 2.83, "asymmetry": 0.05, "isotope": "2H", "quadrupole_coupling_size_MHz": 0.195, "highest_NQR_line_MHz": 0.149}, "H3": {"Vzz_1e21_V_per_m2": 2.71, "asymmetry": 0.1, "isotope": "2H", "quadrupole_coupling_size_MHz": 0.187, "highest_NQR_line_MHz": 0.145}, "H4": {"Vzz_1e21_V_per_m2": 2.57, "asymmetry": 0.1, "isotope": "2H", "quadrupole_coupling_size_MHz": 0.178, "highest_NQR_line_MHz": 0.138}, "H5": {"Vzz_1e21_V_per_m2": 2.71, "asymmetry": 0.09, "isotope": "2H", "quadrupole_coupling_size_MHz": 0.187, "highest_NQR_line_MHz": 0.144}, "H6": {"Vzz_1e21_V_per_m2": 2.81, "asymmetry": 0.03, "isotope": "2H", "quadrupole_coupling_size_MHz": 0.194, "highest_NQR_line_MHz": 0.147}, "H7": {"Vzz_1e21_V_per_m2": 2.67, "asymmetry": 0.08, "isotope": "2H", "quadrupole_coupling_size_MHz": 0.184, "highest_NQR_line_MHz": 0.142}, "H8": {"Vzz_1e21_V_per_m2": 2.6, "asymmetry": 0.09, "isotope": "2H", "quadrupole_coupling_size_MHz": 0.18, "highest_NQR_line_MHz": 0.139}, "H9": {"Vzz_1e21_V_per_m2": 2.84, "asymmetry": 0.05, "isotope": "2H", "quadrupole_coupling_size_MHz": 0.196, "highest_NQR_line_MHz": 0.15}, "N": {"Vzz_1e21_V_per_m2": -1.57, "asymmetry": 0.37, "isotope": "14N", "quadrupole_coupling_size_MHz": 0.775, "highest_NQR_line_MHz": 0.652}, "I": {"Vzz_1e21_V_per_m2": 2.0, "asymmetry": 0.58, "Vzz_axis": "at 52° to the line to its nearest atom, an H", "isotope": "127I", "quadrupole_coupling_size_MHz": 33.4, "highest_NQR_line_MHz": 9.45}}}, "ground_state": {"method": "r²SCAN+rVV10", "program": "dft", "energy_above_hull_meV_per_atom": 167, "magnetic_order": "none"}, "notes_on_the_results": {"notes": ["By Löwdin's projections, I's p orbital along the axis of Vzz holds 1.91 electrons, and the two across it 1.92 each on average. These counts move charge from anions to cations, so they compare only between sites with like neighbours, and to about 0.03 electron. In our tests an imbalance of under 0.2 electron followed the gradient poorly.", "The remaining notes are on the crystal's structure and ground state.", "In our tests on crystals of molecules, so narrow a gap in r²SCAN+rVV10 was typically 25 to 40% narrower than HSE06's, which may itself be too narrow."]}, "run_times": {"this_property": ["r²SCAN+rVV10 single point with electric field gradients (72 atoms, 63 k-points): 38 s on 16 vCPUs (Intel Xeon).", "r²SCAN+rVV10 single point (72 atoms, 63 k-points): 64 s on 16 vCPUs (Intel Xeon).", "Together these used 27 vCPU-minutes."]}}